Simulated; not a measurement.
{"what": "The passage of one Pd atom through monolayer 1H-MoSe₂ with no defect.", "series": ["Metals through monolayer 1H-MoSe₂ with no defect (the metal changes)", "Pd through openings in monolayer 1H-MoSe₂ (the opening changes)", "Pd through sheets with no defect (the sheet changes)"], "method": "Plane-wave PAW DFT in our DFT code, with a smooth cutoff about 450 eV, Gaussian smearing of 0.01 eV, a dipole correction and a search for lower electronic states at each minimum and top. Structures, and every value that names no other method, are from r²SCAN+rVV10 on Γ alone, at its own lattice constant. The values of HSE06+rVV10, rev-vdW-DF2, RPBE are single points at those structures, and not their own minima or saddles. HSE06's rVV10 has our DFT code's own fitted damping. RPBE has no dispersion. Each value under energies includes the change that r²SCAN+rVV10 gave on a Γ-centred 3×3 k-mesh. The periodic cell is neutral, with one guest, and the sheet free-standing, with no substrate, metal film or field. Energies are static, with no zero-point or thermal terms, and with collinear spin and no spin–orbit coupling.", "search": "The learned potential PET-MAD-S 1.6 proposed the structures: it dropped the atom on up to ten spots of each face (or of one, where they're alike) and put it at 16 random places in the sheet, all within 2.5 Å of the cell's middle, and relaxed 5 ways through, of which 2 had their minima relaxed in DFT. The minima and tops given here were then relaxed in r²SCAN+rVV10, with every atom free and the cell fixed, the tops by a climbing elastic band. The atom was also dropped on any of the usual sites that those lacked in r²SCAN+rVV10 itself. The path is the lowest over all those hops, which may be joined through copies by symmetry. Hops that looked far lower than the highest weren't climbed. No path was tried on which the atom stays behind in place of one of the sheet's, so a lower route may exist.", "lab_check": "The barriers are unchecked, as we found no measured one for a metal's passage through a known opening. Against related measurements, mostly on supported sheets or bulk crystals, r²SCAN+rVV10 missed two of our marks. Taking a top under the free atom's energy plus 0.3 eV as passable, it gave 4 of 5 reported outcomes (3 of them inferred with DFT's help), but not the only one that was blocked, Au at bilayer silica. For K on graphene it gave a binding 46% (0.46 eV) stronger, and a height just over 7% lower, than those on graphite, against marks of 25% and 7%. It met our marks on 6 bond lengths in graphene's holes (1.2% off on average; 4 are EXAFS fits of N-doped carbon powders) and on adatoms' sites and magnetism (5 of 6 right, but not Co's site).", "known_errors": "The search can miss a lower path or minimum. A second one, with other random starts and twice the effort, moved 5 of 58 random cases' barriers by over 0.1 eV: one down by 0.4 eV (53%), and four up by 8 to 14%. Another learned potential led DFT to a barrier over 0.1 eV lower in 2 of 27 (by 4 to 5%), and to such a deeper minimum in 1 of 28 (by 7% of its binding). Cells about twice as large moved 10 barriers by 0.05 eV on average (1.5% of their mean, but 45% of the smallest), and their binding energies by up to 7%, though the cases that depend most on the k-mesh weren't among them. In 4 cases VASP, on the same structures, differed by up to 0.02 eV in the barrier (at most 8%) and up to 0.13 eV in the binding energy (29% of that one).", "definitions": "A minimum counts if the guest has pulled none of the sheet's atoms from its place, or else only where no other was found. A landing is the lowest such one that an atom dropped from that side relaxed into, which can lie within the sheet, or at which the proposed paths stopped at over 2.2 Å from the middle on that side, if the way from there has the same top. A barrier is the path's top over that landing, so it leaves out the energy to get away again afterwards. The binding energy is the free atom's and the empty sheet's, less that of the deepest minimum that counts, which needn't lie on the path. A height is over the sheet's middle plane, as that lies about the atom. The solid metal is fcc Pd.", "empty_sheet": {"cell": "Mo27Se54", "unstrained_lattice_constant_A": 3.304, "faces_are_alike": true, "widest_straight_channel_radius_to_the_nuclei_A": 1.91, "cell_moment_muB": {"r²SCAN+rVV10": 0.0, "HSE06+rVV10": 0.0, "rev-vdW-DF2": 0.0, "RPBE": 0.0}, "highest_filled_and_lowest_empty_level_from_the_upper_vacuum_eV": {"r²SCAN+rVV10": [-5.58, -4.01], "HSE06+rVV10": [-5.81, -3.87]}}, "free_atom_moment_muB": {"r²SCAN+rVV10": 0.0, "HSE06+rVV10": 0.0, "rev-vdW-DF2": 0.0, "RPBE": 0.0}, "energies": {"barrier_from_above_eV": {"r²SCAN+rVV10": 3.34, "HSE06+rVV10": 3.15, "rev-vdW-DF2": 3.31, "RPBE": 3.78}, "binding_energy_eV": {"r²SCAN+rVV10": 2.49, "HSE06+rVV10": 2.07, "rev-vdW-DF2": 2.17, "RPBE": 1.39}, "top_over_the_free_atom_eV": {"r²SCAN+rVV10": 0.85, "HSE06+rVV10": 1.08, "rev-vdW-DF2": 1.14, "RPBE": 2.39}, "deepest_minimum_over_the_solid_metal_eV": {"r²SCAN+rVV10": 1.95}, "top_over_the_solid_metal_eV": {"r²SCAN+rVV10": 5.29}}, "agreement": {"barrier_from_above": "The 4 functionals span 0.63 eV (19% of r²SCAN+rVV10's value), and agree on the sign.", "binding_energy": "The 4 functionals span 1.10 eV (44% of r²SCAN+rVV10's value), and agree on the sign.", "top_over_the_free_atom": "The 4 functionals span 1.54 eV (181% of r²SCAN+rVV10's value), and agree on the sign."}, "rates": {"about": "log₁₀ of the passages a second of an atom at the upper landing, by Arrhenius's law with an assumed, and not calculated, attempt frequency of 10¹³ per second. It leaves out getting away on the far side, and the atom's leaving by easier ways.", "at_100_C": {"r²SCAN+rVV10": -32.1, "HSE06+rVV10": -29.5, "rev-vdW-DF2": -31.7, "RPBE": -38.1, "spread_in_decades": 8.5}, "at_400_C": {"r²SCAN+rVV10": -12.0, "HSE06+rVV10": -10.6, "rev-vdW-DF2": -11.8, "RPBE": -15.3, "spread_in_decades": 4.7}}, "landing_from_above": {"height_A": 2.91, "nearest_neighbours_A": {"Se": [2.42, 2.42, 2.42], "Mo": [2.88]}, "guest_hirshfeld_moment_muB": 0.0, "guest_bader_charge_e": 0.07, "largest_move_of_a_sheet_atom_A": 0.17, "cell_moment_muB": {"r²SCAN+rVV10": 0.0, "HSE06+rVV10": 0.0, "rev-vdW-DF2": 0.0, "RPBE": 0.0}, "highest_filled_and_lowest_empty_level_from_the_upper_vacuum_eV": {"r²SCAN+rVV10": [-5.43, -3.9], "HSE06+rVV10": [-5.7, -3.78]}}, "top_of_the_path": {"height_A": 0.29, "nearest_neighbours_A": {"Se": [2.41, 2.43, 2.46, 2.76], "Mo": [2.5, 2.62, 2.63]}, "guest_hirshfeld_moment_muB": 0.14, "guest_bader_charge_e": -0.07, "sheet_bonds_opened": ["Mo–Se from 2.53 to 4.21 Å", "Mo–Se from 2.53 to 3.79 Å"], "sheet_bonds_made": ["Mo–Se from 4.16 to 2.65 Å", "Mo–Se from 4.16 to 2.68 Å"], "largest_move_of_a_sheet_atom_A": 1.53, "cell_moment_muB": {"r²SCAN+rVV10": 0.0, "HSE06+rVV10": 0.0, "rev-vdW-DF2": 0.0, "RPBE": 0.0}, "highest_filled_and_lowest_empty_level_from_the_upper_vacuum_eV": {"r²SCAN+rVV10": [-4.95, -4.67], "HSE06+rVV10": [-5.24, -4.54]}, "energy_of_bending_the_sheet_alone_eV": 5.47}, "path": {"about": "From above to below, in r²SCAN+rVV10, without the finer mesh. Energies count from the landing from above, and the images' include the smearing's entropy.", "steps": [{"minimum_eV": 0.0, "height_A": 2.91, "nearest_neighbours_A": {"Se": [2.42, 2.42, 2.42], "Mo": [2.88]}}, {"hop": "climbed", "top_eV": 3.32, "images_height_A": [2.91, 3.35, 3.35, 2.77, 1.85, 0.93, 0.65, 0.29, 0.0], "images_eV": [0.0, 0.4, 0.41, 0.26, 2.61, 3.13, 3.22, 3.33, 3.16], "images_cell_moment_muB": [0, 0, 0, 0, 0, 0, 0, 0, 0], "its_dips_relaxed": [{"minimum_eV": 0.0, "height_A": 2.91, "nearest_neighbours_A": {"Se": [2.42, 2.42, 2.42], "Mo": [2.88]}}]}, {"minimum_eV": 3.16, "height_A": 0.0, "nearest_neighbours_A": {"Se": [2.38, 2.38, 2.5, 2.5], "Mo": [2.44, 2.65, 2.69]}}, {"hop": "a copy of another by symmetry", "top_eV": 3.32, "images_height_A": [-0.0, -0.29, -0.65, -0.93, -1.85, -2.77, -3.35, -3.35, -2.91], "images_eV": [3.16, 3.33, 3.22, 3.13, 2.61, 0.26, 0.41, 0.4, 0.0], "images_cell_moment_muB": [0, 0, 0, 0, 0, 0, 0, 0, 0], "its_dips_relaxed": [{"minimum_eV": 0.0, "height_A": -2.91, "nearest_neighbours_A": {"Se": [2.42, 2.42, 2.42], "Mo": [2.88]}}]}, {"minimum_eV": 0.0, "height_A": -2.91, "nearest_neighbours_A": {"Se": [2.42, 2.42, 2.42], "Mo": [2.88]}}], "higher_paths_tops_eV": [3.73]}, "structures": {"about": "Cartesian positions in Å, from r²SCAN+rVV10, of the guest and of 24 of the sheet's atoms about its way.", "cell": [[14.866, 8.583, 0.0], [-14.866, 8.583, 0.0], [0.0, 0.0, 17.0]], "empty": ["Mo 4.96 -0.95 0.00", "Mo 3.30 1.91 0.00", "Se 4.96 0.95 1.66", "Se 4.96 0.95 -1.66", "Mo 0.00 1.91 0.00", "Se 1.65 0.95 1.66", "Se 1.65 0.95 -1.66", "Se 0.00 3.81 1.66", "Se 0.00 3.81 -1.66", "Mo 0.00 -3.81 0.00", "Se 1.65 -4.77 1.66", "Se 1.65 -4.77 -1.66", "Mo -1.65 -0.95 0.00", "Se 0.00 -1.91 1.66", "Se 0.00 -1.91 -1.66", "Mo 3.30 -3.81 0.00", "Mo 1.65 -0.95 0.00", "Se 3.30 -1.91 1.66", "Se 3.30 -1.91 -1.66", "Se -3.30 -1.91 1.66", "Se -3.30 -1.91 -1.66", "Mo -3.30 1.91 0.00", "Se -1.65 0.95 1.66", "Se -1.65 0.95 -1.66"], "landing_from_above": ["Pd 1.65 -0.95 3.01", "Mo 4.98 -0.95 0.02", "Mo 3.32 1.93 0.02", "Se 4.97 0.96 1.67", "Se 4.95 0.95 -1.65", "Mo -0.02 1.93 0.02", "Se 1.65 1.11 1.74", "Se 1.65 0.92 -1.57", "Se -0.01 3.85 1.66", "Se 0.00 3.81 -1.66", "Mo -0.01 -3.84 0.02", "Se 1.65 -4.79 1.67", "Se 1.65 -4.76 -1.65", "Mo -1.68 -0.95 0.02", "Se -0.13 -1.98 1.74", "Se 0.03 -1.89 -1.57", "Mo 3.31 -3.84 0.02", "Mo 1.65 -0.95 0.13", "Se 3.43 -1.98 1.74", "Se 3.27 -1.89 -1.57", "Se -3.34 -1.91 1.66", "Se -3.30 -1.90 -1.66", "Mo -3.31 1.91 0.00", "Se -1.67 0.96 1.67", "Se -1.65 0.95 -1.65"], "top_of_the_path": ["Pd 0.53 -0.39 0.38", "Mo 5.29 -1.26 0.01", "Mo 3.27 2.29 0.00", "Se 4.87 0.86 1.58", "Se 4.84 0.85 -1.58", "Mo -0.04 2.16 0.02", "Se 1.68 1.26 1.79", "Se 1.65 1.15 -1.62", "Se -0.03 3.99 1.70", "Se -0.02 3.92 -1.72", "Mo -0.08 -3.95 0.05", "Se 1.65 -4.79 1.67", "Se 1.63 -4.73 -1.64", "Mo -1.96 -1.11 0.05", "Se -0.30 -2.14 1.84", "Se -0.07 -1.92 -1.38", "Mo 3.35 -3.90 0.02", "Mo 3.00 -0.23 0.06", "Se 3.50 -2.03 1.72", "Se 3.44 -2.00 -1.65", "Se -3.51 -2.02 1.74", "Se -3.46 -1.99 -1.71", "Mo -3.32 1.89 0.00", "Se -1.69 0.91 1.64", "Se -1.67 0.92 -1.59"]}, "run_times": ["relaxation with r²SCAN+rVV10 in our DFT code (3 atoms): 7 s on 8 vCPUs (AMD EPYC).", "starting structures, relaxed by the learned potential PET-MAD-S 1.6 (81 atoms): 41 s on 4 vCPUs (AMD EPYC).", "r²SCAN+rVV10 relaxations in our DFT code, with searches for lower electronic states, 8 runs (81 to 82 atoms): 140 to 349 s each on 16 vCPUs (AMD EPYC).", "a search for resting places and paths, by the learned potential PET-MAD-S 1.6 (82 atoms): 783 s on 8 vCPUs (AMD EPYC).", "r²SCAN+rVV10 climbing elastic band in our DFT code, with a search for lower electronic states at its top, 2 runs (82 atoms): 901 to 1,386 s each on 16 vCPUs (AMD EPYC, Intel Xeon).", "single points in our DFT code, with searches for lower electronic states, by r²SCAN+rVV10, rev-vdW-DF2, RPBE, 4 runs (1 to 82 atoms): 143 to 1,848 s each on 16 vCPUs (AMD EPYC).", "HSE06+rVV10 single point in our DFT code, started from r²SCAN+rVV10's, with searches for lower electronic states, 3 runs (1 to 82 atoms): 25 to 96 s each on one H200.", "single points in our DFT code, with searches for lower electronic states, by r²SCAN+rVV10 (81 atoms): 237 s on 16 vCPUs (AMD EPYC).", "HSE06+rVV10 single point in our DFT code, started from r²SCAN+rVV10's, with searches for lower electronic states (81 atoms): 45 s on one H100.", "r²SCAN+rVV10 relaxation of the solid metal in our DFT code (1 atoms): 8 s on 8 vCPUs (AMD EPYC)."]}